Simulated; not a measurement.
{"material": "amorphous SiO₂/largely crystalline HfO₂ with an oxide layer of 75% Yb and 25% In", "family": "dipole layers between amorphous silica and largely crystalline hafnia", "design": {"dopant": "Yb", "codopant": "In", "share": 25}, "added_cations_1e14_per_cm2": {"In": 1.81, "Yb": 5.44}, "method": "Learned potentials made this structure. NEP89 quenched the two films, and PET-MAD relaxed them, and then, with every mass set to 25 u, melted the middle of the stack at 5000 K, held it at 3200 K for 4.5 ps, cooled it to 1400 K in 9 ps and then to 100 K, and relaxed it. r²SCAN in VASP at 420 eV (PAW, Γ point, dipole correction) then relaxed it for up to 12 steps, towards 0.12 eV/Å. Atoms tagged 0 stayed where the potentials put them, and those tagged 2 moved as one body. A threshold shift is the vacuum step of a blank, which is the same stack with a layer of HfO₂, less this stack's. The learned potential is poor for open 4f shells, so it melted Lu in place of Yb, and only the DFT relaxation tells the two apart. There Yb is trivalent, with its 4f electrons held in the core, so their levels are left out of the gap. Our DFT code has no PAW file of Eu, Gd or Yb with 4f in the core, so VASP calculated these cells. The undoped ones are our DFT code's.", "check_against_measurements": "This method missed its check: for six elements, differences between mean shifts were 0.32 V off, where 0.25 was allowed and predicting no change gives 0.44. That supports a large change's direction, and not its size. The other quantities are unchecked. No measured shift was compared for In. No measured shift was compared for Yb.", "limits": "There is no silicon channel, gate metal or fixed charge, and the layer was put at the interface by hand. The potentials have no explicit long-range electrostatics. PET-MAD's energies favour large dipoles more than r²SCAN's do, so it probably exaggerates differences between layers. The slab's free faces can set its gap. The melt's height is fixed by an assumed volume for each oxide, which the added thickness mostly repeats.", "note": "This is one small glass. Its step scatters from glass to glass by 0.6 to 1.2 V, depending on the layer, so only the mean of many is a prediction. A state's shares are of its weight inside VASP's PAW spheres, and another division would give other shares.", "zero_of_the_shifts": "The blank only adds HfO₂ to HfO₂, which should shift nothing, yet its vacuum step lies 0.26 ± 0.05 V from that of the stack with no layer, for an unknown cause. So the zero of these shifts is unsure by about that much, and those from the blank were mostly more negative than the measured ones. This layer's mean shift is negative from the blank and positive from the stack with no layer, so the calculation doesn't show which way it moves a threshold.", "threshold_shift_of_all_cells_V": {"mean": -0.165, "standard_error": 0.072, "cells": 125, "mean_from_the_stack_with_no_layer": 0.103}, "r2SCAN": {"vacuum_step_hafnia_less_silica_eV": -2.202, "slab_gap_eV": 3.406, "highest_filled_state_shares": {"O": 0.92, "Si": 0.0, "Hf": 0.01, "In": 0.0, "Yb": 0.06}, "lowest_empty_state_shares": {"O": 0.24, "Si": 0.0, "Hf": 0.46, "In": 0.29, "Yb": 0.01}, "threshold_shift_V": 1.234, "largest_force_left_eV_per_angstrom": 0.246, "dopants": {"In": {"effective_coordination_number": 5.69, "oxygen_bond_angstrom": 2.193, "share_of_its_oxygens_on_Si": 0.08, "share_of_its_oxygens_on_Hf": 1.0}, "Yb": {"effective_coordination_number": 5.07, "oxygen_bond_angstrom": 2.192, "share_of_its_oxygens_on_Si": 0.48, "share_of_its_oxygens_on_Hf": 0.64}}, "Si_O_Si_bridges": 41, "oxygens_on_one_Si": 14, "O_O_bonds": 0}, "structure_from_the_learned_potentials": {"cell_angstrom": [10.5, 10.5, 29.0], "elements": "O O O Si O O Si O O Si Si Si O O Si Si O Si O Si O Si Si Si O O Si O Si O O O Si Si O O Si O O Si O O Si O O O O O O O O O O Si O Si Si O O Si O O O O O O O O Si O O O O Hf Hf O O O O O O O O Hf Hf O O Hf O O O Hf O O O O Hf Hf O O O O Hf O Hf O O O Hf O Hf Hf O O O O O Hf Hf Hf O O O Hf Hf O O Hf O Hf O O O Hf O Hf O O O O Hf O Hf O In O O Yb O In Yb O O Yb Yb O Yb O O Yb O O O O", "tags": "01101111001111000100001000001101110101111011110100001100111001111000101021211221222121121211111111222211122221221211122112212211122222112112221111111111111111111111", "positions_angstrom": [[9.99, 1.163, 5.269], [0.46, 0.321, 9.38], [3.994, 9.27, 12.204], [6.334, 0.602, 7.058], [10.355, 8.366, 9.229], [2.457, 5.626, 20.248], [5.011, 9.245, 17.552], [2.333, 9.224, 10.08], [8.33, 4.993, 7.761], [7.31, 4.896, 9.025], [0.085, 1.847, 9.206], [5.929, 9.408, 9.247], [6.974, 8.72, 10.302], [9.145, 2.183, 9.838], [10.016, 8.405, 7.649], [2.273, 7.023, 6.879], [2.165, 5.665, 5.981], [7.418, 7.261, 10.9], [5.89, 4.426, 8.345], [10.462, 2.546, 6.058], [2.137, 4.033, 8.05], [7.879, 7.685, 5.835], [2.493, 5.033, 12.071], [8.198, 4.75, 6.144], [9.816, 9.944, 7.148], [5.176, 10.099, 6.506], [4.969, 8.501, 6.728], [7.59, 0.715, 6.04], [8.644, 3.135, 11.032], [7.123, 6.35, 9.631], [8.616, 7.689, 7.273], [5.733, 3.668, 14.638], [9.469, 2.0, 13.582], [0.713, 9.422, 10.136], [2.608, 6.528, 8.404], [7.432, 3.92, 10.316], [9.007, 10.452, 5.823], [3.622, 5.586, 13.01], [2.879, 5.007, 10.482], [5.406, 2.258, 15.358], [0.213, 9.393, 11.642], [3.49, 7.952, 6.284], [10.289, 5.75, 11.156], [6.938, 1.919, 15.939], [4.652, 2.194, 16.844], [2.262, 3.451, 12.452], [8.546, 9.016, 5.072], [9.052, 6.901, 11.365], [6.987, 0.029, 8.424], [0.841, 7.789, 6.928], [8.214, 6.169, 5.301], [1.482, 3.083, 5.697], [8.71, 5.425, 16.824], [3.459, 10.048, 10.938], [6.249, 7.796, 5.99], [5.566, 3.624, 6.946], [1.993, 5.243, 9.165], [5.121, 5.452, 19.397], [1.11, 2.616, 10.242], [2.477, 4.132, 6.465], [10.492, 2.224, 7.64], [8.39, 2.221, 12.347], [4.762, 10.305, 9.951], [2.698, 0.938, 11.49], [6.684, 7.044, 12.313], [5.664, 2.043, 7.259], [4.088, 3.887, 6.318], [4.992, 8.235, 8.317], [1.656, 2.16, 11.719], [6.736, 4.058, 5.898], [0.434, 5.576, 9.649], [9.41, 3.754, 5.714], [3.616, 0.421, 21.914], [8.74, 0.371, 19.758], [2.204, 5.678, 22.4], [5.362, 7.84, 18.311], [2.781, 9.169, 20.207], [8.825, 2.18, 23.879], [8.827, 9.175, 23.88], [7.679, 5.735, 14.26], [1.089, 0.429, 22.114], [6.34, 3.93, 22.115], [0.767, 9.179, 23.926], [9.692, 7.211, 16.625], [10.121, 0.428, 23.506], [2.313, 9.748, 14.672], [10.04, 1.825, 19.388], [2.205, 9.178, 22.4], [9.339, 0.557, 14.344], [8.826, 5.68, 23.882], [10.217, 9.399, 19.672], [6.346, 1.884, 18.142], [7.515, 2.042, 20.202], [5.814, 9.715, 16.261], [7.178, 3.746, 18.072], [0.455, 1.686, 12.805], [3.598, 0.612, 19.842], [7.723, 4.227, 15.569], [8.868, 7.423, 21.922], [3.575, 9.176, 23.872], [8.869, 0.424, 21.923], [0.766, 2.179, 23.927], [6.708, 5.965, 18.059], [4.884, 2.284, 19.596], [1.441, 5.602, 18.23], [6.341, 0.431, 22.114], [3.615, 3.925, 21.916], [1.087, 3.928, 22.111], [4.868, 7.428, 23.501], [7.944, 5.743, 20.109], [7.456, 9.179, 22.407], [2.203, 2.179, 22.399], [7.68, 9.153, 20.338], [6.014, 2.178, 23.928], [1.25, 2.022, 16.524], [6.035, 5.584, 16.319], [2.659, 3.945, 18.188], [4.868, 0.427, 23.5], [10.121, 3.928, 23.506], [1.158, 2.434, 18.395], [2.405, 2.279, 20.273], [1.09, 7.428, 22.113], [6.342, 7.43, 22.116], [3.824, 3.985, 19.83], [4.868, 3.928, 23.5], [6.015, 5.678, 23.928], [2.569, 7.323, 18.153], [1.366, 9.002, 18.566], [0.057, 7.076, 18.725], [7.455, 2.179, 22.406], [3.573, 2.176, 23.87], [3.575, 5.68, 23.871], [0.768, 5.677, 23.926], [10.12, 7.427, 23.505], [8.197, 8.152, 15.725], [8.934, 7.614, 19.848], [3.617, 7.424, 21.915], [5.145, 10.453, 18.692], [7.068, 9.307, 13.812], [8.866, 3.927, 21.923], [7.456, 5.679, 22.408], [6.015, 9.18, 23.927], [8.21, 7.626, 13.764], [10.17, 7.876, 14.234], [8.764, 3.757, 19.66], [2.097, 0.502, 18.468], [1.021, 6.168, 16.35], [2.449, 7.841, 15.758], [7.833, 0.485, 17.965], [3.948, 7.25, 19.792], [2.866, 0.798, 16.063], [9.636, 4.314, 11.538], [0.066, 4.226, 18.741], [4.915, 9.446, 14.014], [7.795, 10.257, 15.724], [4.344, 7.563, 14.882], [0.467, 9.763, 13.619], [1.066, 5.909, 12.155], [4.566, 1.131, 14.559], [5.35, 5.86, 14.099], [3.43, 9.362, 17.088], [8.058, 7.535, 18.101], [0.545, 8.878, 16.778], [9.19, 3.196, 14.626]]}, "structure_after_r2SCAN": {"cell_angstrom": [10.5, 10.5, 29.0], "elements": "O O O Si O O Si O O Si Si Si O O Si Si O Si O Si O Si Si Si O O Si O Si O O O Si Si O O Si O O Si O O Si O O O O O O O O O O Si O Si Si O O Si O O O O O O O O Si O O O O Hf Hf O O O O O O O O Hf Hf O O Hf O O O Hf O O O O Hf Hf O O O O Hf O Hf O O O Hf O Hf Hf O O O O O Hf Hf Hf O O O Hf Hf O O Hf O Hf O O O Hf O Hf O O O O Hf O Hf O In O O Yb O In Yb O O Yb Yb O Yb O O Yb O O O O", "tags": "01101111001111000100001000001101110101111011110100001100111001111000101021211221222121121211111111222211122221221211122112212211122222112112221111111111111111111111", "positions_angstrom": [[9.99, 1.163, 5.269], [0.563, 0.308, 9.349], [4.17, 9.188, 12.054], [6.334, 0.602, 7.058], [10.345, 8.366, 9.23], [2.967, 5.618, 19.935], [5.404, 9.232, 17.221], [2.365, 9.161, 10.071], [8.33, 4.993, 7.761], [7.31, 4.896, 9.025], [0.157, 1.829, 9.188], [5.948, 9.408, 9.215], [6.994, 8.729, 10.279], [9.236, 2.136, 9.874], [10.016, 8.405, 7.649], [2.273, 7.023, 6.879], [2.165, 5.665, 5.981], [7.466, 7.289, 10.879], [5.89, 4.426, 8.345], [10.462, 2.546, 6.058], [2.137, 4.033, 8.05], [7.879, 7.685, 5.835], [2.598, 5.029, 12.08], [8.198, 4.75, 6.144], [9.816, 9.944, 7.148], [5.176, 10.099, 6.506], [4.969, 8.501, 6.728], [7.59, 0.715, 6.04], [8.694, 3.11, 11.025], [7.164, 6.338, 9.656], [8.616, 7.689, 7.273], [6.121, 3.648, 14.372], [9.711, 2.013, 13.492], [0.749, 9.402, 10.113], [2.608, 6.528, 8.404], [7.478, 3.879, 10.289], [9.007, 10.452, 5.823], [3.698, 5.6, 13.069], [2.954, 5.048, 10.481], [5.829, 2.205, 15.036], [0.25, 9.371, 11.622], [3.49, 7.952, 6.284], [10.362, 5.722, 11.155], [7.351, 1.87, 15.636], [5.08, 2.13, 16.529], [2.436, 3.423, 12.373], [8.546, 9.016, 5.072], [9.12, 6.901, 11.372], [6.987, 0.029, 8.424], [0.841, 7.789, 6.928], [8.214, 6.169, 5.301], [1.482, 3.083, 5.697], [9.068, 5.486, 16.597], [3.528, 9.998, 10.86], [6.249, 7.796, 5.99], [5.566, 3.624, 6.946], [2.038, 5.235, 9.17], [5.638, 5.448, 19.093], [1.235, 2.618, 10.156], [2.477, 4.132, 6.465], [10.492, 2.224, 7.64], [8.505, 2.208, 12.37], [4.779, 10.34, 9.851], [2.809, 0.888, 11.433], [6.744, 7.084, 12.306], [5.664, 2.043, 7.259], [4.088, 3.887, 6.318], [4.992, 8.235, 8.317], [1.816, 2.156, 11.609], [6.736, 4.058, 5.898], [0.485, 5.57, 9.653], [9.41, 3.754, 5.714], [4.172, 0.436, 21.579], [9.246, 0.379, 19.433], [2.76, 5.693, 22.064], [5.841, 7.84, 17.956], [3.276, 9.182, 19.889], [9.38, 2.194, 23.544], [9.382, 9.19, 23.545], [8.03, 5.705, 14.026], [1.644, 0.443, 21.779], [6.896, 3.944, 21.779], [1.322, 9.194, 23.591], [10.139, 7.229, 16.295], [10.676, 0.442, 23.171], [2.67, 9.712, 14.434], [10.536, 1.783, 18.953], [2.76, 9.193, 22.064], [9.678, 0.595, 14.305], [9.381, 5.694, 23.546], [10.719, 9.418, 19.335], [6.784, 1.872, 17.806], [8.052, 2.066, 19.899], [6.157, 9.747, 15.918], [7.631, 3.709, 17.7], [0.618, 1.667, 12.65], [4.08, 0.63, 19.519], [8.073, 4.238, 15.365], [9.424, 7.437, 21.586], [4.13, 9.191, 23.537], [9.424, 0.438, 21.588], [1.322, 2.194, 23.592], [7.208, 6.043, 17.749], [5.37, 2.289, 19.259], [1.904, 5.597, 17.902], [6.896, 0.445, 21.778], [4.171, 3.94, 21.581], [1.643, 3.943, 21.776], [5.424, 7.443, 23.166], [8.446, 5.768, 19.78], [8.012, 9.194, 22.072], [2.758, 2.194, 22.063], [8.205, 9.177, 20.039], [6.57, 2.193, 23.592], [1.744, 2.005, 16.189], [6.419, 5.575, 16.079], [3.145, 3.961, 17.866], [5.423, 0.442, 23.164], [10.676, 3.942, 23.17], [1.668, 2.426, 18.05], [2.912, 2.299, 19.951], [1.645, 7.442, 21.778], [6.897, 7.444, 21.78], [4.322, 3.998, 19.488], [5.424, 3.943, 23.165], [6.57, 5.693, 23.593], [3.044, 7.286, 17.831], [1.871, 8.993, 18.231], [0.573, 7.064, 18.452], [8.01, 2.194, 22.07], [4.129, 2.191, 23.534], [4.131, 5.694, 23.536], [1.324, 5.692, 23.59], [10.676, 7.442, 23.17], [8.494, 8.067, 15.5], [9.472, 7.647, 19.531], [4.173, 7.439, 21.579], [5.573, 10.432, 18.363], [7.553, 9.334, 13.543], [9.421, 3.941, 21.588], [8.011, 5.694, 22.072], [6.57, 9.195, 23.592], [8.558, 7.597, 13.575], [10.522, 7.843, 14.152], [9.234, 3.78, 19.285], [2.596, 0.511, 18.15], [1.438, 6.156, 16.053], [2.878, 7.79, 15.392], [8.247, 0.458, 17.688], [4.435, 7.239, 19.452], [3.33, 0.749, 15.76], [9.68, 4.303, 11.51], [0.566, 4.206, 18.43], [5.4, 9.4, 13.679], [8.186, 10.191, 15.548], [4.819, 7.609, 14.663], [0.751, 9.799, 13.532], [1.133, 5.846, 12.17], [5.004, 1.085, 14.211], [5.65, 5.822, 13.904], [3.813, 9.31, 16.806], [8.56, 7.618, 17.836], [0.95, 8.889, 16.51], [9.585, 3.256, 14.497]]}, "run_times": ["melt and quench of 2 cells with the learned potential PET-MAD, 64 runs (164 atoms): 4,088 to 6,541 s each on 4 vCPUs (AMD EPYC).", "r²SCAN relaxation in VASP, 127 runs (164 atoms): 902 to 9,894 s each on 16 vCPUs (AMD EPYC, Intel Xeon).", "HSE06 single point in VASP, 4 runs (164 atoms): 1,234 to 2,274 s each on 16 vCPUs (AMD EPYC).", "r²SCAN relaxation in VASP, with no result as it passed its time limit: 24,004 s on 16 vCPUs (AMD EPYC)."]}